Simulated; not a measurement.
{"formula": "La3BeAlS7", "space_group": "P6_3", "property": "electric field gradients and quadrupole couplings", "method": {"name": "r²SCAN", "program": "dft", "known_error": "In our tests on 74 crystals, 83 quadrupole couplings of various elements lay typically 10% from the measured ones, and within 25% four times in five, though small ones can be far off."}, "notes": ["The gradients are for atoms at rest. Vzz is the tensor's principal value of largest size. A coupling is the size of eQVzz/h, for the isotope's tabulated quadrupole moment Q (Stone, IAEA, INDC(NDS)-0833, 2021). A site's number counts its element's sites in the structure's order.", "The remaining notes are on the crystal's structure and ground state.", "The gap in r²SCAN is typically 20 to 30% too narrow, by our tests."], "values": {"sites": {"La": {"Vzz_1e21_V_per_m2": 11.7, "asymmetry": 0.43, "isotope": "139La", "quadrupole_coupling_size_MHz": 58.4, "highest_NQR_line_MHz": 12.3}, "Be": {"Vzz_1e21_V_per_m2": 0.036, "asymmetry": 0.0, "isotope": "9Be", "quadrupole_coupling_size_MHz": 0.045, "highest_NQR_line_MHz": 0.023}, "Al": {"Vzz_1e21_V_per_m2": -0.124, "asymmetry": 0.0, "Vzz_axis": "along c", "isotope": "27Al", "quadrupole_coupling_size_MHz": 0.439, "highest_NQR_line_MHz": 0.132}, "S1": {"Vzz_1e21_V_per_m2": 1.8, "asymmetry": 0.0, "isotope": "33S", "quadrupole_coupling_size_MHz": 3.02, "highest_NQR_line_MHz": 1.51}, "S2": {"Vzz_1e21_V_per_m2": -4.0, "asymmetry": 0.61, "isotope": "33S", "quadrupole_coupling_size_MHz": 6.72, "highest_NQR_line_MHz": 3.56}, "S3": {"Vzz_1e21_V_per_m2": 2.52, "asymmetry": 0.28, "isotope": "33S", "quadrupole_coupling_size_MHz": 4.23, "highest_NQR_line_MHz": 2.14}}}, "structure": {"cell": {"a": 10.198, "c": 5.989}, "sites": [["La", "6c", 0.1411, 0.3916, 0], ["Be", "2b", "1/3", "2/3", 0.4126], ["Al", "2a", 0, 0, 0.2956], ["S", "2b", "1/3", "2/3", 0.7633], ["S", "6c", 0.0785, 0.2153, 0.5527], ["S", "6c", 0.1125, 0.5925, 0.2845]], "relaxed_in": "r²SCAN", "starting_structure": "a calculated one from the Materials Project"}, "ground_state": {"method": "r²SCAN", "program": "dft", "energy_above_hull_meV_per_atom": 66, "magnetic_order": "none"}, "notes_on_the_results": {"notes": ["By Löwdin's projections, Al's p orbital along the axis of Vzz holds 0.56 electrons, and the two across it 0.58 each on average. These counts move charge from anions to cations, so they compare only between sites with like neighbours, and to about 0.03 electron. In our tests an imbalance of under 0.2 electron followed the gradient poorly.", "The remaining notes are on the crystal's structure and ground state.", "The crystal lies 66 meV per atom above another structure of this formula, one from the Materials Project in space group P6_3 too but with its atoms arranged differently."]}, "run_times": {"this_property": ["r²SCAN single point with electric field gradients (24 atoms, 112 k-points): 12 s on 16 vCPUs (AMD EPYC).", "r²SCAN single point (24 atoms, 112 k-points): 20 s on 16 vCPUs (AMD EPYC).", "Together these used 8.5 vCPU-minutes."]}}